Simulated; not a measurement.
{"formula": "AlAsO4", "space_group": "P3_121", "property": "point defect", "of": {"defect": "Mo on As's site"}, "method": {"name": "DD-RSH-CAM supercell at one k-point, with the atoms held where r²SCAN left them after a search in PBEsol, and corrected for its size", "program": "VASP 6.6.1, with our DFT code for the band gap and the permittivities, and pydefect 0.10.1 for the correction", "known_error": "Seventeen donors' levels were 0.19 eV from measured ones on average, but the six deeper than 0.1 eV were 0.4 off and the worst 1.7."}, "notes": ["Charges from +1 to −1 were calculated, in a supercell of 72 atoms whose images lie 10.1 Å apart. There, at one k-point, VASP relaxed nine defect structures with PBEsol, and then, with r²SCAN, the best at each charge that the defect held. A relaxation stops, often at its first step in the second functional, once it is predicted to gain under 4 meV more in the first or 8 meV in the second, and that gain is counted. One that runs out of steps may have up to 50 meV left. The size correction (after Kumagai and Oba) uses a static permittivity of 4.9 to 5.0 by axis.", "Where Mo has a partly filled d or f shell, its levels are less sure, since its structures and spins are r²SCAN's, and a hybrid too can misplace such a shell.", "Only the nearest neighbours are listed, so longer bonds may be left out.", "The remaining notes are on the crystal's structure and ground state.", "The gap in r²SCAN is typically 20 to 30% too narrow, by our tests."], "caution": "Some of these results are doubtful; see the notes after them.", "structure": {"cell": {"a": 5.035, "c": 11.265}, "sites": [["Al", "3a", 0.4576, 0, "1/3"], ["As", "3b", 0.4557, 0, "5/6"], ["O", "6c", 0.1087, 0.7019, 0.2809], ["O", "6c", 0.1178, 0.7138, 0.7866]], "relaxed_in": "r²SCAN", "starting_structure": "a measured one from the Crystallography Open Database"}, "values": {"host_band_gap_eV": 9.28, "stable_charges": [1, 0, -1], "transition_levels": [{"charges": "+1/0", "above_valence_band_eV": 5.63, "below_conduction_band_eV": 3.65}, {"charges": "0/-1", "above_valence_band_eV": 8.44, "below_conduction_band_eV": 0.84}]}, "ground_state": {"method": "r²SCAN", "program": "our DFT code", "energy_above_hull_meV_per_atom": 0, "magnetic_order": "none"}, "notes_on_the_results": {"notes": ["VASP then ran DD-RSH-CAM on three of the defect's structures and on the perfect cell, with the atoms held. Those are the states that were stable in r²SCAN or might become so, and the hybrid hasn't tested any other charge. The valence-band top is the perfect cell's highest level, moved by r²SCAN's step from its k-point to the true top, and the gap of 9.3 eV is DD-RSH-CAM's by our DFT code. DD-RSH-CAM's share of exact exchange falls from 100% at short range to 39% at long range, which is the inverse of the crystal's electronic permittivity, and is half way between at 0.4 Å.", "As the Fermi level rises through the gap, the defect's charge goes from +1 to 0, then −1. (+1/0) lies 5.63 eV above the valence-band top and 3.65 eV below the conduction-band bottom. (0/−1) lies 8.44 eV above the valence-band top and 0.84 eV below the conduction-band bottom.", "Counting from the valence-band top, the study from r²SCAN's energies, in HSE06's gap of 6.3 eV, has (+1/0) at 4.33 eV. That puts (+1/0) 1.95 eV below HSE06's conduction-band bottom.", "At a charge of +1, it has 4 O at 1.77 Å, where As had 4 O at 1.67 Å. At a charge of 0, with one unpaired electron and 87% of the atoms' spin on one Mo, it has 4 O at 1.83 Å, where As had 4 O at 1.67 Å. At a charge of −1, it has 4 O at 1.87 Å, where As had 4 O at 1.67 Å.", "At a charge of −1, DD-RSH-CAM leaves a force of 1.2 eV/Å, net of any in the perfect cell, on an atom, so that state might gain up to some tenths of an eV by relaxing.", "In the study in r²SCAN, the last electron at a charge of −1 is bound hardly more deeply, if at all, than one that traps itself in the perfect crystal, which gains 0.63 eV with its self-interaction avoided. So it may belong or pass to the host, and that charge may not be stable. In our tests on nine oxides of Zn, Cd or main-group metals, DD-RSH-CAM's gap was always wider than the measured one, by 0.7 eV on average. So this gap may be too wide, and levels may lie nearer one edge or both than is given."]}, "run_times": {"this_property": ["Our DFT code, r²SCAN DFPT permittivity and Born charges with their ground state (18 atoms, 50 k-points, 72-point k-mesh for the field's response in a reduced basis): 1.9 min on 16 vCPUs (AMD EPYC).", "Our DFT code, RPA@r²SCAN dielectric matrix at one q-point with its ground state (18 atoms, 4 k-points, 1,032 empty bands, 150 eV screening cutoff): 24 s on 16 vCPUs (AMD EPYC).", "Our DFT code, DD-RSH-CAM single point (18 atoms, 36 k-points): 32 s on 16 vCPUs (Intel Xeon).", "Our DFT code, DD-RSH-CAM's screened stand-in single point with band energies (18 atoms, 36 k-points, bands at 1 k-point): 43 s on 16 vCPUs (AMD EPYC).", "Our DFT code, r²SCAN single point (18 atoms, 50 k-points): 6 s on 4 vCPUs (Intel Xeon).", "Our DFT code, HSE06 single point with band energies (18 atoms, 36 k-points, bands at 1 k-point): 31 s on 16 vCPUs (Intel Xeon).", "Our DFT code, r²SCAN single point with band energies (18 atoms, 72 k-points, bands at 4 k-points): 9 s on 4 vCPUs (Intel Xeon).", "Our DFT code, r²SCAN DFPT Γ-point phonons, permittivity and Born charges with their ground state (18 atoms, 50 k-points, 72-point k-mesh for the field's response in a reduced basis): 7.9 min on 16 vCPUs (Intel Xeon).", "pydefect, finite-size charge corrections, 10 runs: 2 to 3 s each on 4 vCPUs, summing to 26 s.", "Its runs, timed or not, include those on the perfect crystal, and the semilocal search for the defect's structures."]}}